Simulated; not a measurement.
{"formula": "C2H12BI3N2", "space_group": "P2_1/m", "property": "refractive index and optical absorption", "method": {"name": "r²SCAN+rVV10 by independent particles, moved to HSE06's gap, without excitons, local fields, phonons or spin–orbit coupling", "program": "dft", "known_error": "In our tests on three crystals of molecules or rare-gas atoms the refractive index was 6 to 9% too high, partly because their relaxed cells are denser than the measured ones."}, "notes": ["Local fields, which are strong in a molecule or a molecular ion, would lower the index most along its bonds, and can halve the birefringence. If p, d or f levels of I form a band edge, spin–orbit coupling mixes them, which can brighten a weak or forbidden transition, though not one that parity forbids, and can shrink the spread between polarisations.", "The onsets rest on HSE06's gap, which is too narrow in such crystals, and leave out excitons, which lower a real edge and so take back much of that error, or reverse it. In our two tests, that gap lay 0.3 and 0.4 eV above the measured edge of absorption.", "Coordinates of k are in the reciprocal axes of the conventional cell.", "The remaining notes are on the crystal's structure and ground state.", "With spin–orbit coupling a gap in r²SCAN+rVV10 is usually too narrow, so it needn't be nearer the real one than the gap without."], "caution": "Some of these results are doubtful; see the notes after them.", "structure": {"cell": {"a": 9.187, "b": 7.131, "c": 9.418, "beta": 119.37}, "sites": [["C", "2e", 0.1414, 0.25, 0.0004], ["C", "2e", 0.1642, 0.25, 0.4733], ["H", "2e", 0.2195, 0.25, 0.1324], ["H", "2e", 0.2515, 0.25, 0.4264], ["H", "4f", 0.0573, 0.1083, 0.6893], ["H", "4f", 0.0629, 0.1257, 0.96], ["H", "4f", 0.0862, 0.1252, 0.4327], ["H", "4f", 0.3246, 0.1347, 0.9643], ["H", "4f", 0.3358, 0.135, 0.6909], ["B", "2e", 0.1388, 0.25, 0.73], ["N", "2e", 0.2484, 0.25, 0.9227], ["N", "2e", 0.259, 0.25, 0.6544], ["I", "2e", 0.6364, 0.25, 0.3396], ["I", "2e", 0.6621, 0.25, 0.6582], ["I", "2e", 0.6943, 0.25, 0.9913]], "relaxed_in": "r²SCAN+rVV10", "starting_structure": "a measured one from the Crystallography Open Database"}, "values": {"refractive_index_at_long_wavelengths": 2.31, "electronic_permittivity": 6.06, "refractive_index_at_589_nm": 2.24, "refractive_index_at_589_nm_by_polarisation": {"along c": 3.22, "perpendicular to the bc plane": 1.73, "along b": 1.77}, "birefringence_at_long_wavelengths": 1.809, "birefringence_at_589_nm": 1.493, "abbe_number": null, "onset_of_direct_absorption_at_1_per_μm_eV": 1.83, "onset_above_band_gap_eV": 0.05, "onset_of_direct_absorption_at_10_per_μm_eV": 1.86, "direct_absorption_at_589_nm_per_μm": 37, "efficiency_of_an_ideal_solar_cell_0.5_μm_thick_by_direct_absorption_percent": 26.0}, "ground_state": {"method": "r²SCAN+rVV10", "program": "dft", "energy_above_hull_meV_per_atom": 112, "magnetic_order": "none"}, "notes_on_the_results": {"notes": ["Every transition is moved up by 0.31 eV, which makes the least direct gap 1.78 eV, as in HSE06. That is also its band gap.", "The transition across r²SCAN+rVV10's least direct gap, at the zone-boundary point k = (0.5, 0, −0.5), is forbidden or nearly so: its Kane energy 2|p|²/m is under 0.01 eV. The first transition at that point whose mean Kane energy is 1 eV or more lies 0.11 eV higher. But absorption is strong just above that gap, so the transition across the least direct gap doesn't describe the edge.", "Some polarisation reaches 1 per μm at 1.82 eV, and at 5.70 eV all of them do, a spread of 3.88 eV. The first polarisation lies along c and the last at 27° from a, 35° apart. In between, the strongest absorption falls back to 1.8 per μm, at 5.62 eV.", "Up to 9 eV, the mean ε₂, smoothed by 0.1 eV, has peaks of 21 at 2.0 eV and 4.0 at 8.0 eV.", "Light of 589 nm lies above the direct gap, so the index there is the real part of a complex one, which we haven't tested and which can change fast with the wavelength. The mean index doesn't rise from 656 nm to 486, where it is 4.93 and 1.63, so it has no Abbe number.", "The mean indices, the absorption, its onsets and the efficiency are from n and k averaged over the three principal polarisations, whose permittivities are the eigenvalues of the complex tensor. The electronic permittivity is the mean of those eigenvalues in the static limit, and so needn't be the mean index squared. At 589 nm the three polarisations have indices of 1.73, 1.77 and 3.22, and coefficients 4πk/λ of 0.04, 0.06 and 112 per μm. The onsets that are given for single polarisations are for linear ones, which needn't be these. Where the polarisations differ much, a real film or powder can be far from their mean, depending on its grains' size and orientation. Strong transitions at lower photon energies push at least one polarisation's ε₁ near or below zero there. Local fields and those transitions' lifetimes would move and weaken that resonance, so the values at this wavelength are only rough.", "Sunlight (AM1.5G) offers 20.2 mA/cm² above the band gap of 1.78 eV, of which a film 500 nm thick on a mirror, with no reflection at its front, absorbs 19.1. With only the radiative loss of a perfect absorber with that gap, a film's efficiency would be 26.0%.", "Spin–orbit coupling, which is left out, narrows the least direct gap by 0.11 eV, and may move the onsets by as much.", "The remaining notes are on the crystal's structure and ground state.", "In our tests on crystals of molecules, so narrow a gap in r²SCAN+rVV10 was typically 25 to 40% narrower than HSE06's, which may itself be too narrow."]}, "run_times": {"this_property": ["HSE06 single point with band energies (40 atoms, 36 k-points, bands at 7 k-points): 33 s on 32 vCPUs (AMD EPYC).", "r²SCAN+rVV10 single point with independent-particle optics (40 atoms, 36 k-points, 18-point k-mesh for the optics, 201 bands, k·p interpolation between the k-points): 33 s on 16 vCPUs (AMD EPYC).", "r²SCAN+rVV10 single point with independent-particle optics (40 atoms, 36 k-points, 1 k-point for the optics, 51 empty bands): 21 s on 16 vCPUs (AMD EPYC).", "Together these used 32 vCPU-minutes."]}}